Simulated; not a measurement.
{"formula": "TaCu4Au", "space_group": "F-43m", "property": "elastic stiffness", "method": {"name": "r²SCAN, from the stresses under strains of about 1% with the atoms relaxed, at 0 K", "program": "dft", "known_error": "In our tests of r²SCAN on semiconductors and insulators without moments, the bulk modulus was typically 6% from the measured one (167 crystals), and the shear modulus 4%, mostly too high (57). The strained cells have tetrahedra with Blöchl's correction."}, "notes": ["The constants are the independent ones, in Voigt's notation.", "The first three moduli are a polycrystal's, as Hill's means of Reuss's and Voigt's bounds, and they give the sound speeds and the Debye temperature. The hydrostatic bulk modulus is a single crystal's, in the limit of zero pressure. The minimum conductivity is Cahill's estimate of what vibrations alone would carry in the same solid fully disordered, at high temperature, and isn't the crystal's.", "An elastically stable crystal can still have unstable vibrations.", "The values leave out spin–orbit coupling.", "The remaining notes are on the crystal's structure and ground state.", "The ground state's two gaps alone don't show whether spin–orbit coupling has inverted the bands.", "In an intermetallic compound, boride, carbide or silicide of a transition metal, the gap in r²SCAN can be too wide as well as too narrow."], "structure": {"cell": {"a": 6.8}, "sites": [["Ta", "4a", 0, 0, 0], ["Cu", "16e", 0.6252, 0.6252, 0.6252], ["Au", "4c", 0.25, 0.25, 0.25]], "relaxed_in": "r²SCAN", "starting_structure": "a calculated one from the Alexandria database"}, "values": {"bulk_modulus_GPa": 198, "shear_modulus_GPa": 93.2, "young_modulus_GPa": 242, "poisson_ratio": 0.3, "elastically_stable": true, "elastic_constants_GPa": {"C11": 308, "C12": 142, "C44": 101}, "density_g_per_cm3": 13.4, "hydrostatic_bulk_modulus_GPa": 198, "bulk_modulus_bounds_GPa": [198, 198], "shear_modulus_bounds_GPa": [92.8, 93.6], "universal_anisotropy_index": 0.04, "bulk_over_shear_modulus": 2.12, "young_moduli_along_x_y_z_GPa": [219, 219, 219], "linear_compressibilities_along_x_y_z_per_TPa": [1.69, 1.69, 1.69], "longitudinal_sound_speed_km_per_s": 4.91, "transverse_sound_speed_km_per_s": 2.64, "mean_sound_speed_km_per_s": 2.95, "debye_temperature_K": 372, "minimum_lattice_thermal_conductivity_W_per_m_K": 1.0}, "ground_state": {"method": "r²SCAN", "program": "dft", "energy_above_hull_meV_per_atom": 40, "magnetic_order": "none"}, "run_times": {"this_property": ["r²SCAN relaxation in a fixed cell for the elastic constants, 2 runs (6 atoms, 14×14×14 k-mesh, 4 steps): 31 to 36 s each on 16 vCPUs (Intel Xeon)."]}}